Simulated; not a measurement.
{"material": "amorphous SiO₂/largely crystalline HfO₂ with an oxide layer of V, at 3.6×10¹⁴ cations/cm²", "family": "thinner and thicker dipole layers between amorphous silica and largely crystalline hafnia", "design": {"dopant": "V", "codopant": null, "share": 50, "cations": 4}, "added_cations_1e14_per_cm2": {"V": 3.63}, "method": "Learned potentials made this structure. NEP89 quenched the two films, and PET-MAD relaxed them, and then, with every mass set to 25 u, melted the middle of the stack at 5000 K, held it at 3200 K for 4.5 ps, cooled it to 1400 K in 9 ps and then to 100 K, and relaxed it. r²SCAN at 500 eV (PAW, Γ point, dipole correction) then relaxed it for up to 12 steps, towards 0.12 eV/Å. Atoms tagged 0 stayed where the potentials put them, and those tagged 2 moved as one body. The undoped stacks' and crystalline oxides' values were calculated beforehand in the DFT code, with the same PAW files. A threshold shift is the vacuum step of a blank, which is the same stack with a layer of HfO₂, less this stack's. The blank's layer has as many cations as this one. What HSE06 adds to the blank is taken from a blank with eight. No cell was tested for whether bonds still join the silica to the hafnia.", "check_against_measurements": "At this dose the method failed its check. With La, Al and Y, mean shifts from the blank were 0.165 V off, where predicting no shift gives 0.166, though the three came out in the measured order. From the stack with no layer, which wasn't the check's zero, they were 0.05 V off. The measured values were interpolated or scaled from other doses, and the other elements and quantities are unchecked at this one. No measured shift was compared for V.", "limits": "There is no silicon channel, gate metal or fixed charge, and the layer was put at the interface by hand. The potentials have no explicit long-range electrostatics. PET-MAD's energies favour large dipoles more than r²SCAN's do, so it probably exaggerates differences between layers. The slab's free faces can set its gap. The melt's height is fixed by an assumed volume for each oxide, which the added thickness mostly repeats.", "note": "This is one small glass. Its step scatters from glass to glass by 0.6 to 1.2 V, depending on the layer, so only the mean of many is a prediction. A state's shares are as the DFT code divides it among the atoms, and another division would give other shares.", "zero_of_the_shifts": "The blank only adds HfO₂ to HfO₂, which should shift nothing, yet its vacuum step lies 0.21 ± 0.05 V from that of the stack with no layer, for an unknown cause. So the zero of these shifts is unsure by about that much, and those from the blank were mostly more negative than the measured ones. This layer's mean shift is negative from the blank and positive from the stack with no layer, so the calculation doesn't show which way it moves a threshold.", "threshold_shift_of_all_cells_V": {"mean": -0.183, "standard_error": 0.064, "cells": 127, "mean_from_the_stack_with_no_layer": 0.032}, "r2SCAN": {"vacuum_step_hafnia_less_silica_eV": -0.064, "slab_gap_eV": 1.398, "highest_filled_state_shares": {"O": 0.94, "Si": 0.01, "Hf": 0.05, "V": 0.0}, "lowest_empty_state_shares": {"O": 0.24, "Si": 0.0, "Hf": 0.03, "V": 0.72}, "threshold_shift_V": -1.358, "largest_force_left_eV_per_angstrom": 0.102, "dopants": {"V": {"effective_coordination_number": 4.05, "oxygen_bond_angstrom": 1.75, "share_of_its_oxygens_on_Si": 0.12, "share_of_its_oxygens_on_Hf": 0.82}}, "Si_O_Si_bridges": 41, "oxygens_on_one_Si": 13, "O_O_bonds": 0}, "HSE06_on_that_structure": {"vacuum_step_hafnia_less_silica_eV": -0.145, "slab_gap_eV": 2.536}, "structure_from_the_learned_potentials": {"cell_angstrom": [10.5, 10.5, 28.0], "elements": "O Si Si Si O O O Si O O O O O O O Si O O Si Si O O Si O O Si O O Si O Si O Si O Si O O O Si O O O O O Si Si O O O Si O O O O Si O O Si O O O O O Si O Si O Si Si Si O O O O Hf O O O Hf Hf O Hf O Hf Hf O O Hf O O O O Hf O O O O Hf Hf O O O Hf O O Hf O O O O Hf O Hf Hf O O Hf Hf Hf O O O O O O O O O Hf O O Hf Hf Hf Hf O O O O Hf O O O O O V V O O O O V O V O O O O", "tags": "00010101100101010011101101110001011110000001000010010101011110101100010112121211111222221212111212222222112122211212121121221211112122121122211111111111111111", "positions_angstrom": [[7.743, 0.365, 5.514], [9.655, 6.299, 8.133], [7.18, 1.645, 6.389], [8.455, 6.074, 10.952], [1.966, 5.513, 5.716], [2.643, 4.05, 9.59], [10.245, 7.582, 7.348], [2.784, 8.172, 9.644], [9.341, 0.698, 10.205], [6.762, 8.245, 5.319], [7.498, 1.3, 7.967], [6.671, 1.122, 11.618], [8.402, 5.485, 7.482], [4.279, 0.444, 12.714], [0.429, 5.288, 8.054], [8.032, 0.263, 11.133], [3.124, 0.401, 6.74], [3.268, 7.054, 7.478], [9.254, 8.432, 12.932], [2.711, 5.242, 10.679], [6.869, 5.934, 10.556], [9.973, 4.476, 5.762], [5.389, 6.442, 10.942], [1.872, 4.878, 11.985], [5.882, 6.712, 7.307], [9.781, 3.302, 11.877], [8.697, 7.113, 12.157], [7.235, 9.872, 10.002], [1.796, 0.036, 7.61], [5.55, 1.588, 6.19], [4.544, 6.226, 8.065], [8.564, 9.755, 12.284], [3.195, 3.532, 8.157], [9.257, 6.635, 9.65], [1.532, 4.377, 13.496], [0.548, 2.515, 16.998], [8.827, 2.092, 12.429], [1.057, 1.199, 8.505], [6.973, 10.341, 8.516], [4.412, 6.795, 5.18], [4.245, 4.676, 7.682], [9.366, 8.758, 5.328], [4.045, 2.17, 8.265], [4.271, 5.296, 11.162], [7.913, 9.271, 5.908], [8.308, 4.665, 6.085], [7.144, 5.593, 5.281], [2.264, 9.379, 8.656], [0.064, 3.652, 13.289], [2.872, 6.86, 5.9], [5.365, 10.351, 8.158], [4.698, 7.057, 9.495], [7.734, 9.245, 7.557], [3.272, 8.854, 10.94], [6.051, 6.814, 5.695], [0.229, 2.758, 10.676], [7.751, 3.126, 6.059], [5.676, 1.216, 12.929], [5.498, 7.406, 12.189], [0.357, 8.488, 13.12], [3.494, 8.48, 13.503], [1.903, 3.441, 7.145], [8.976, 4.599, 11.357], [0.908, 4.65, 6.622], [2.19, 6.672, 9.953], [4.833, 7.638, 13.685], [0.64, 10.018, 6.639], [0.274, 8.526, 6.148], [4.538, 0.976, 7.307], [0.42, 1.206, 10.118], [1.712, 7.989, 5.51], [8.868, 8.395, 14.55], [7.941, 3.194, 14.789], [2.251, 5.892, 20.999], [4.863, 8.723, 18.41], [10.224, 2.396, 20.792], [6.771, 0.745, 14.119], [2.252, 9.392, 21.002], [0.964, 1.714, 15.107], [0.075, 6.113, 18.524], [3.735, 4.5, 18.926], [7.402, 5.964, 18.575], [6.186, 9.604, 17.23], [3.717, 9.391, 22.399], [6.382, 0.648, 21.297], [7.497, 2.399, 21.0], [4.969, 5.897, 20.815], [6.382, 7.646, 21.298], [1.42, 0.033, 14.183], [5.012, 0.645, 22.772], [1.623, 5.52, 14.562], [7.828, 4.148, 22.816], [7.322, 8.358, 15.926], [6.375, 4.172, 19.099], [0.947, 0.783, 19.098], [7.494, 9.397, 21.002], [6.24, 7.527, 19.222], [3.717, 2.39, 22.399], [8.974, 2.396, 22.38], [10.266, 7.646, 22.747], [7.826, 0.649, 22.815], [10.223, 5.895, 20.792], [3.716, 5.891, 22.397], [4.969, 9.396, 20.816], [1.006, 7.782, 19.203], [9.859, 2.638, 18.581], [2.569, 7.64, 22.815], [5.988, 8.394, 14.532], [2.569, 4.141, 22.815], [5.013, 7.642, 22.772], [1.138, 0.641, 21.28], [4.154, 7.354, 17.32], [0.466, 8.848, 15.255], [1.137, 4.141, 21.277], [3.234, 10.086, 18.282], [2.569, 0.641, 22.82], [4.134, 2.649, 15.275], [8.974, 5.895, 22.38], [5.12, 2.664, 18.661], [8.902, 7.342, 18.942], [10.268, 4.143, 22.748], [0.96, 4.048, 19.132], [10.265, 0.646, 22.748], [5.013, 4.145, 22.773], [1.704, 5.617, 17.401], [4.97, 2.398, 20.816], [8.876, 0.459, 19.131], [8.565, 9.708, 17.05], [10.056, 9.095, 18.495], [10.285, 7.723, 16.938], [2.252, 2.39, 21.001], [2.581, 9.927, 12.522], [1.137, 7.642, 21.277], [8.973, 9.395, 22.38], [3.036, 6.352, 15.853], [7.496, 5.896, 21.0], [9.07, 4.594, 18.415], [5.372, 2.317, 16.758], [7.827, 7.646, 22.814], [6.382, 4.147, 21.298], [10.222, 9.396, 20.792], [8.127, 2.012, 17.399], [6.202, 0.903, 19.083], [3.392, 4.19, 16.34], [2.781, 1.288, 16.031], [2.126, 0.684, 17.762], [2.498, 4.07, 17.985], [5.18, 2.634, 13.587], [3.013, 2.266, 18.312], [2.278, 3.006, 14.103], [9.553, 1.053, 14.942], [8.224, 1.79, 14.129], [4.465, 6.259, 14.456], [7.638, 0.514, 17.96], [2.091, 8.014, 15.622], [0.81, 10.235, 16.858], [1.377, 0.405, 11.125], [7.209, 6.596, 16.749]]}, "structure_after_r2SCAN": {"cell_angstrom": [10.5, 10.5, 28.0], "elements": "O Si Si Si O O O Si O O O O O O O Si O O Si Si O O Si O O Si O O Si O Si O Si O Si O O O Si O O O O O Si Si O O O Si O O O O Si O O Si O O O O O Si O Si O Si Si Si O O O O Hf O O O Hf Hf O Hf O Hf Hf O O Hf O O O O Hf O O O O Hf Hf O O O Hf O O Hf O O O O Hf O Hf Hf O O Hf Hf Hf O O O O O O O O O Hf O O Hf Hf Hf Hf O O O O Hf O O O O O V V O O O O V O V O O O O", "tags": "00010101100101010011101101110001011110000001000010010101011110101100010112121211111222221212111212222222112122211212121121221211112122121122211111111111111111", "positions_angstrom": [[7.743, 0.365, 5.514], [9.655, 6.299, 8.133], [7.18, 1.645, 6.389], [8.567, 6.191, 11.023], [1.966, 5.513, 5.716], [2.714, 4.1, 9.602], [10.245, 7.582, 7.348], [2.704, 8.264, 9.722], [9.407, 0.825, 10.16], [6.762, 8.245, 5.319], [7.498, 1.3, 7.967], [6.817, 1.379, 11.472], [8.402, 5.485, 7.482], [4.399, 0.847, 12.502], [0.429, 5.288, 8.054], [8.098, 0.402, 11.066], [3.124, 0.401, 6.74], [3.268, 7.054, 7.478], [9.419, 8.671, 12.858], [2.782, 5.315, 10.665], [6.986, 5.89, 10.726], [9.973, 4.476, 5.762], [5.482, 6.439, 10.959], [1.808, 5.052, 11.89], [5.882, 6.712, 7.307], [9.972, 3.442, 11.904], [8.854, 7.329, 12.123], [7.29, 9.938, 10.007], [1.796, 0.036, 7.61], [5.55, 1.588, 6.19], [4.544, 6.226, 8.065], [8.624, 9.951, 12.253], [3.195, 3.532, 8.157], [9.267, 6.68, 9.637], [1.701, 4.637, 13.448], [0.763, 2.898, 16.788], [8.971, 2.276, 12.412], [1.057, 1.199, 8.505], [6.973, 10.341, 8.516], [4.412, 6.795, 5.18], [4.245, 4.676, 7.682], [9.366, 8.758, 5.328], [4.045, 2.17, 8.265], [4.298, 5.363, 11.275], [7.913, 9.271, 5.908], [8.308, 4.665, 6.085], [7.144, 5.593, 5.281], [2.264, 9.379, 8.656], [0.304, 3.696, 13.342], [2.872, 6.86, 5.9], [5.365, 10.351, 8.158], [4.824, 6.938, 9.502], [7.734, 9.245, 7.557], [3.311, 8.914, 10.972], [6.051, 6.814, 5.695], [0.337, 2.868, 10.659], [7.751, 3.126, 6.059], [5.825, 1.546, 12.783], [5.593, 7.592, 12.027], [0.519, 8.833, 12.979], [3.863, 8.929, 13.498], [1.903, 3.441, 7.145], [9.226, 4.796, 11.488], [0.908, 4.65, 6.622], [2.24, 6.732, 9.924], [5.098, 7.925, 13.556], [0.64, 10.018, 6.639], [0.274, 8.526, 6.148], [4.538, 0.976, 7.307], [0.483, 1.309, 10.103], [1.712, 7.989, 5.51], [9.098, 8.666, 14.481], [8.144, 3.425, 14.699], [2.53, 6.36, 20.821], [5.094, 9.155, 18.234], [10.503, 2.865, 20.615], [6.88, 1.014, 13.992], [2.531, 9.861, 20.824], [1.144, 2.102, 14.936], [0.329, 6.57, 18.325], [4.049, 4.976, 18.76], [7.663, 6.386, 18.445], [6.398, 10.015, 17.036], [3.996, 9.859, 22.222], [6.661, 1.116, 21.12], [7.776, 2.868, 20.822], [5.248, 6.366, 20.638], [6.661, 8.114, 21.12], [1.639, 0.391, 14.076], [5.291, 1.113, 22.594], [1.756, 5.822, 14.454], [8.107, 4.616, 22.638], [7.533, 8.716, 15.821], [6.655, 4.606, 18.926], [1.232, 1.348, 18.929], [7.773, 9.866, 20.825], [6.49, 7.978, 19.034], [3.996, 2.859, 22.222], [9.253, 2.864, 22.202], [10.545, 8.115, 22.569], [8.105, 1.117, 22.637], [10.502, 6.364, 20.615], [3.995, 6.36, 22.22], [5.248, 9.865, 20.639], [1.268, 8.238, 19.029], [10.157, 3.069, 18.426], [2.848, 8.109, 22.638], [6.34, 8.608, 14.321], [2.848, 4.61, 22.638], [5.292, 8.111, 22.595], [1.416, 1.11, 21.103], [4.345, 7.843, 17.092], [0.602, 9.257, 15.147], [1.416, 4.609, 21.1], [3.517, 10.584, 18.136], [2.848, 1.109, 22.643], [4.384, 3.05, 15.144], [9.253, 6.363, 22.202], [5.395, 3.104, 18.494], [9.148, 7.802, 18.825], [10.547, 4.611, 22.571], [1.257, 4.461, 18.944], [10.544, 1.114, 22.57], [5.292, 4.613, 22.596], [1.985, 6.055, 17.253], [5.249, 2.866, 20.639], [9.17, 0.918, 18.971], [8.807, 10.108, 16.91], [10.272, 9.506, 18.389], [10.506, 8.095, 16.816], [2.531, 2.858, 20.824], [2.768, 10.21, 12.488], [1.416, 8.111, 21.1], [9.252, 9.864, 22.202], [3.221, 6.77, 15.688], [7.775, 6.365, 20.823], [9.353, 5.043, 18.262], [5.642, 2.713, 16.601], [8.106, 8.114, 22.637], [6.661, 4.615, 21.121], [10.501, 9.864, 20.615], [8.403, 2.431, 17.231], [6.488, 1.349, 18.904], [3.657, 4.617, 16.177], [2.998, 1.685, 15.884], [2.366, 1.118, 17.576], [2.806, 4.517, 17.845], [5.415, 2.987, 13.43], [3.293, 2.748, 18.118], [2.58, 3.349, 13.968], [9.765, 1.263, 14.853], [8.384, 1.988, 14.098], [4.655, 6.563, 14.308], [7.917, 0.944, 17.804], [2.21, 8.359, 15.332], [1.069, 10.593, 16.775], [1.493, 0.539, 11.063], [7.45, 6.953, 16.609]]}, "run_times": ["melt and quench of 2 cells with the learned potential PET-MAD, 64 runs (158 atoms): 4,164 to 5,514 s each on 4 vCPUs (AMD EPYC).", "r²SCAN relaxation, 128 runs (158 atoms): 107 to 878 s each on 16 vCPUs (AMD EPYC, Intel Xeon).", "HSE06 single point, 4 runs (158 atoms): 490 to 1,251 s each on 16 vCPUs (AMD EPYC, Intel Xeon)."]}